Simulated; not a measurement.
{"formula": "KIO4", "space_group": "I4_1/a", "property": "refractive index and optical absorption", "method": {"name": "r²SCAN by independent particles, moved to HSE06's gap, without excitons, local fields, phonons or spin–orbit coupling", "program": "dft", "known_error": "In our tests on 54 crystals with direct gaps over 1.2 eV, it missed the refractive index measured below the gap by 3% on average, while Abbe numbers were about a quarter too high, and absorption near the edge was often only half the measured."}, "notes": ["If p, d or f levels of I form a band edge, spin–orbit coupling mixes them, which can brighten a weak or forbidden transition, though not one that parity forbids, and can shrink the spread between polarisations.", "The remaining notes are on the crystal's structure and ground state.", "The gap in r²SCAN is typically 20 to 30% too narrow, by our tests."], "values": {"refractive_index_at_long_wavelengths": 1.72, "electronic_permittivity": 2.95, "refractive_index_at_589_nm": 1.75, "refractive_index_at_589_nm_by_polarisation": {"across c": 1.75, "along c": 1.74}, "birefringence_at_long_wavelengths": 0.01, "birefringence_at_589_nm": 0.009, "abbe_number": 32, "onset_of_direct_absorption_at_1_per_μm_eV": 4.53, "onset_above_band_gap_eV": 0.09, "onset_of_direct_absorption_at_10_per_μm_eV": 5.01, "direct_absorption_at_589_nm_per_μm": 0, "efficiency_of_an_ideal_solar_cell_0.5_μm_thick_by_direct_absorption_percent": 0.0}, "measured": ["The measured refractive index is 1.648, for light polarised along c, on a powder (Swanson et al., NBS Circular 539, 1957).", "The measured refractive index is 1.619, for light polarised in the basal plane, on a powder (Swanson et al., NBS Circular 539, 1957).", "An index that is measured with visible or near-infrared light lies above its long-wavelength limit, and the more so the nearer the light is to the gap.", "Measured: refractive index 1.6205 (tetragonal, at 589 nm).", "Measured: refractive index 1.6479 (at 589 nm, along c, 298 K).", "Measured: refractive index 1.6205 (tetragonal, at 589 nm, in the basal plane).", "Measured: refractive index 1.648 (tetragonal, H0_4, at 589 nm, along c).", "Measured: refractive index 1.6205 (tetragonal, single crystal, at 589 nm, in the basal plane, 298 K).", "Measured: refractive index 1.652 (single crystal, at 589 nm, along c, 298 K)."], "structure": {"origin_choice": 2, "cell": {"a": 5.746, "c": 12.481}, "sites": [["K", "4a", 0, 0.25, 0.125], ["I", "4b", 0, 0.25, 0.625], ["O", "16f", 0.1334, 0.0314, 0.7046]], "relaxed_in": "r²SCAN", "starting_structure": "a calculated one from the Materials Project"}, "ground_state": {"method": "r²SCAN", "program": "dft", "energy_above_hull_meV_per_atom": 78, "magnetic_order": "none"}, "notes_on_the_results": {"notes": ["Every transition is moved up by 1.30 eV, which makes the least direct gap 4.45 eV, as in HSE06. That is also its band gap, to within 0.02 eV.", "The transition across r²SCAN's least direct gap, at Γ, is weak: its Kane energy 2|p|²/m is 0.42 eV, as a mean over polarisations (0.63 across c and 0.00 along c). That is summed over the 2 transitions within about 0.03 eV of the lowest. The first transition at that point whose mean Kane energy is 1 eV or more lies 0.30 eV higher.", "Some polarisation reaches 1 per μm at 4.49 eV, and at 4.72 eV all of them do, a spread of 0.23 eV. By axis, it is first reached at 4.49 eV across c and 4.72 eV along c.", "Up to 11 eV, the mean ε₂, smoothed, has peaks of 2.6 at 5.6 eV, 1.4 at 7.0 eV and 5.9 at 9.8 eV.", "The onsets share the error of HSE06's gap. In our tests on crystals other than halides to which it gave 4 to 6 eV, HSE06 missed 14 measured band gaps by 0.4 eV on average, nearly always too narrow, and 28 edges of absorption by as much, either way."]}, "run_times": {"this_property": ["HSE06 single point with band energies (12 atoms, 32 k-points, bands at 3 k-points): 19 s on 16 vCPUs (AMD EPYC).", "r²SCAN single point with independent-particle optics, 2 runs (12 atoms, 75 k-points): 9 s (1 k-point for the optics, 21 empty bands) and 2.0 min (42 empty bands) on 4 vCPUs (AMD EPYC).", "Together these used 14 vCPU-minutes."]}}